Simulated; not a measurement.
{"formula": "BaCa2MgZn4", "space_group": "R-3m", "property": "relaxed structure and formation energy", "method": {"name": "r²SCAN", "program": "dft", "known_error": "On alloys and other crystals with few anions or none in our tests, it missed measured formation enthalpies by 0.05 eV per atom and volumes by 1.5% on average. Its competing phases and elements may have used any of our builds. Put on one zero, their energies agreed within 0.13 meV per atom in nine of ten, but about one magnetic run in fifty ended in another state."}, "notes": ["A learned potential took the relaxation's first steps, and DFT finished it. No distortion of lower symmetry was looked for, except any that an order of spins or orbitals brings, so the crystal may be unstable against one.", "The hull is built from a list of measured and predicted phases of these elements, in the same method. Most of those were relaxed by a learned potential and then loosely by DFT, which in a few left the potential's cell as it was.", "The states at the Fermi level are averaged over about 0.1 eV.", "A label such as Zn1 counts that element's sites, in the structure's order.", "Our list of phases has no other structure of this formula, so none was compared."], "values": {"formation_energy_eV_per_atom": -0.131, "energy_above_hull_meV_per_atom": 126, "cohesive_energy_eV_per_atom": 1.86, "band_gap_eV": 0.0, "states_at_fermi_level_per_eV_per_atom": 0.82, "unenhanced_sommerfeld_coefficient_mJ_per_K2_per_mol_of_atoms": 1.94, "density_g_per_cm3": 3.92, "volume_Å3_per_atom": 26.66, "magnetic_order": "none", "list_of_orders": [{"order": "parallel spins", "energy_meV_per_magnetic_atom": -4.5}, {"order": "no moments", "energy_meV_per_magnetic_atom": 0}], "dimensions_of_bonding": 3, "is_polar": false, "nearest_neighbours_Å": {"Mg–Zn": 2.72, "Ca–Zn": 2.93, "Ba–Zn": 3.46}, "neighbours": {"Ba": "8 Zn (2 at 3.46 and 6 at 3.61 Å)", "Ca": "7 Zn (3 at 2.93, 3 at 3.05 and 1 at 3.20 Å) and 3 Mg at 3.42 Å", "Mg": "8 Zn (2 at 2.72 and 6 at 3.23 Å, the nearest two 180° apart) and 6 Ca at 3.42 Å", "Zn1": "4 Ca (3 at 2.93 and 1 at 3.20 Å), 3 Zn at 3.19 Å, 3 Mg at 3.23 Å and 1 Ba at 3.46 Å", "Zn2": "1 Mg at 2.72 Å, 3 Ca at 3.05 Å, 3 Zn at 3.19 Å and 3 Ba at 3.61 Å"}, "lowest_mixture_of_other_formulas": [{"formula": "CaZn2", "space_group": "Imma", "share_of_atoms": 0.688, "formation_energy_eV_per_atom": -0.318, "structure_is_from": "the Materials Project"}, {"formula": "BaMg2", "space_group": "P6_3/mmc", "share_of_atoms": 0.125, "formation_energy_eV_per_atom": -0.097, "structure_is_from": "the Materials Project"}, {"formula": "Ba2Zn", "space_group": "I4/mmm", "share_of_atoms": 0.125, "formation_energy_eV_per_atom": -0.149, "structure_is_from": "the Materials Project"}, {"formula": "CaMg2", "space_group": "P6_3/mmc", "share_of_atoms": 0.062, "formation_energy_eV_per_atom": -0.131, "structure_is_from": "the Materials Project"}], "energy_above_that_mixture_meV_per_atom": 126}, "structure": {"cell": {"a": 5.032, "c": 29.177}, "sites": [["Ba", "3a", 0, 0, 0], ["Ca", "6c", 0, 0, 0.2283], ["Mg", "3b", 0, 0, 0.5], ["Zn", "6c", 0, 0, 0.1186], ["Zn", "6c", 0, 0, 0.4069]], "relaxed_in": "r²SCAN", "before_relaxation": {"source": "a calculated one from the Alexandria database", "space_group": "R-3m", "cell": {"a": 5.091, "c": 28.863}, "sites": [["Ba", "3a", 0, 0, 0], ["Ca", "6c", 0, 0, 0.2316], ["Mg", "3b", 0, 0, 0.5], ["Zn", "6c", 0, 0, 0.123], ["Zn", "6c", 0, 0, 0.4027]]}}, "notes_on_the_results": {"notes": ["The formation energy is relative to bcc Ba, fcc Ca, hcp Mg and hcp Zn.", "This is the lowest state found from two collinear starts. The list's distances and energies, per magnetic atom, are from rougher runs with fewer k-points, on the structure relaxed from parallel spins. With the full k-points, and relaxed only where that promised a gain, none of them keeps its moments. The atoms that count as magnetic here are half of the Zn."]}, "run_times": {"relaxation_and_ground_state": ["The learned potential PET-MAD, first guess at the structure, which DFT may not use (8 atoms): 14 s on 4 vCPUs (AMD EPYC).", "r²SCAN single point, 7 runs (8 atoms): from 6 s (49 k-points, spin-polarised) to 39 s (400 k-points, spin-polarised) on 4 vCPUs, summing to 1.8 min.", "r²SCAN relaxation, 2 runs (8 atoms, 242 k-points, spin-polarised, 7 steps): 21 to 27 s each on 16 vCPUs (AMD EPYC).", "r²SCAN single point with band energies (8 atoms, 256 k-points, bands at 150 k-points): 8 s on 16 vCPUs (AMD EPYC).", "Together these used 23 vCPU-minutes."]}}